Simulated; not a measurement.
{"formula": "CaAg4Ga2", "space_group": "P4_2/mnm", "property": "Bader charges", "method": {"name": "r²SCAN, with Bader's analysis of the density", "program": "our DFT code", "known_error": "In our tests on over 100 crystals, our DFT code's and VASP's mean charges of an element differed by 0.01 e in the median, and by about 0.3 e at most, in perchlorates, where our DFT code's match a calculation with all the electrons."}, "notes": ["A Bader charge is not an oxidation state: in a salt it's usually smaller, and in an alloy it also counts how the atoms share the space.", "Our own script averages the atoms' charges, and gives any maximum of the density on a bond between two like atoms of a non-metal or metalloid to those atoms.", "Electrons between the atoms, as in an electride, count as an atom's unless the density has a maximum there."], "structure": {"cell": {"a": 8.132, "c": 4.098}, "sites": [["Ca", "2a", 0, 0, 0], ["Ag", "8i", 0.164, 0.5841, 0], ["Ga", "4f", 0.2843, 0.2843, 0]], "relaxed_in": "r²SCAN", "starting_structure": "a calculated one from the Alexandria database"}, "values": {"mean_charges_e": {"Ca": 1.42, "Ag": -0.34, "Ga": -0.03}, "mean_basin_volumes_Å3": {"Ca": 14.9, "Ag": 20.7, "Ga": 18.9}}, "ground_state": {"method": "r²SCAN", "program": "our DFT code", "energy_above_hull_meV_per_atom": 49, "magnetic_order": "none"}, "run_times": {"this_property": ["Our DFT code, r²SCAN single point with Bader charges (14 atoms, 350 k-points): 33 s on 4 vCPUs (AMD EPYC)."]}}